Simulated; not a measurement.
{"material": "Sb(0001) on IrO₂(100) (rutile structure)", "family": "metal films on ceramics with which they would react", "design": {"metal": "Sb(0001)", "substrate": "IrO2(100)"}, "interface": "Sb(0001) on IrO₂(100) (rutile structure)", "metal_structure": "α-arsenic", "model": "A clean film on a clean face, at 0 K. It is strained to a common cell with at least six of its atoms to a layer, and never to a smaller one or a multiple of that, even where the two lattices match, so it usually meets the face at many different sites. The work of adhesion is the work to part them, or twice the metal's surface energy if that is less. The contact angle follows from it by the Young–Dupré equation.", "method": "r²SCAN+rVV10 with PAW at 450 eV, in the DFT code. The learned potential PET-MAD searched for the face's reconstruction and the film's placing, and DFT relaxed the lowest that it found, with the ceramic's lower half held and the film's outer layers rigid. There is no dipole correction. Each material's crystal and surface energy, and an insulator's band edges, were calculated once beforehand, and aren't among this design's timed runs.", "check_against_measurements": {"summary": "This method failed its check. On 45 pairs that would react, changes in the work of adhesion were 1.3 J/m² from those of liquid drops, mostly read at second hand, where 0.45 was allowed and predicting none gives 0.94. Under half of the large changes had the right sign. The drops' works were divided by 0.78, for temperature. A real drop lies on the products of its reaction, while this film lies on the unreacted crystal. The angle was not scored, and the height and any barrier are unchecked.", "properties": {}}, "known_limit": "There is no Hubbard U, and no spin unless the metal is a magnet, so the oxide's metal ions at the cut face may be poorly described.", "caution": "Some of these results are doubtful; see the notes after them.", "work_of_adhesion_J_per_m2": 0.6, "work_to_part_J_per_m2": 1.56, "work_to_part_before_sides_relax_J_per_m2": 3.06, "work_to_part_by_PET_MAD_J_per_m2": 0.88, "given_back_as_sides_relax_J_per_m2": {"film": 0.97, "ceramic": 0.53}, "contact_angle_degrees": 0, "metal_surface_energy_J_per_m2": 0.3, "ceramic_surface_energy_mean_of_both_faces_J_per_m2": 2.69, "first_layer_above_highest_ceramic_atom_angstrom": 1.08, "first_layer_to_nearest_ceramic_atom": {"Sb–O": {"least_angstrom": 2.08, "mean_angstrom": 2.59, "film_atoms": 6, "film_atoms_near_the_least": 3, "near_means_within_angstrom": 0.35}, "Sb–Ir": {"least_angstrom": 2.58, "mean_angstrom": 2.61, "film_atoms": 6, "film_atoms_near_the_least": 6, "near_means_within_angstrom": 0.35}}, "in_the_top_angstrom_of_a_cell_of_the_bare_face": "1 O and 1 Ir", "area_angstrom2": 98.9, "film_principal_strains": [0.0336, -0.0166], "angle_as_laid_between_film_shortest_in_plane_bond_and_face_shortest_repeat_degrees": 31.3, "k_mesh": [6, 1, 1], "crystals": ["IrO₂ is indexed in P42/mnm, with a = 4.473 Å, c = 3.159 Å, as DFT relaxed it. It started from the Crystallography Open Database's entry 2101854, which PET-MAD relaxed first.", "Sb is indexed in R-3m, with a = 4.328 Å, c = 11.344 Å, as DFT relaxed it. It started from the Crystallography Open Database's entry 9009655, which PET-MAD relaxed first."], "structure_relaxed_by_PET_MAD": {"cell_angstrom": [[-4.473, 0.0, 0.0], [0.0, -22.114, 0.0], [0.0, 0.0, 30.368]], "elements": ["O", "O", "O", "O", "O", "O", "O", "Ir", "Ir", "Ir", "Ir", "Ir", "Ir", "Ir", "O", "O", "O", "O", "O", "O", "O", "O", "O", "O", "O", "O", "O", "O", "Ir", "Ir", "Ir", "Ir", "Ir", "Ir", "Ir", "O", "O", "O", "O", "O", "O", "O", "O", "O", "O", "O", "O", "O", "O", "Ir", "Ir", "Ir", "Ir", "Ir", "Ir", "Ir", "O", "O", "O", "O", "O", "O", "O", "O", "O", "O", "O", "O", "O", "O", "Ir", "Ir", "Ir", "Ir", "Ir", "Ir", "Ir", "O", "O", "O", "O", "O", "O", "O", "Sb", "Sb", "Sb", "Sb", "Sb", "Sb", "Sb", "Sb", "Sb", "Sb", "Sb", "Sb", "Sb", "Sb", "Sb", "Sb", "Sb", "Sb", "Sb", "Sb", "Sb", "Sb", "Sb", "Sb", "Sb", "Sb", "Sb", "Sb", "Sb", "Sb", "Sb", "Sb", "Sb", "Sb", "Sb", "Sb"], "positions_angstrom": [[-2.95, -18.958, 5.5], [-2.95, -15.798, 5.5], [-2.95, -12.639, 5.5], [-2.95, -9.48, 5.5], [-2.95, -6.321, 5.5], [-2.95, -3.162, 5.5], [-2.95, -0.003, 5.5], [-2.269, -17.378, 6.424], [-2.269, -14.219, 6.424], [-2.269, -11.06, 6.424], [-2.269, -7.901, 6.424], [-2.269, -4.742, 6.424], [-2.269, -1.583, 6.424], [-2.269, -20.538, 6.424], [-1.324, -18.957, 7.242], [-1.324, -15.798, 7.242], [-1.324, -12.639, 7.242], [-1.324, -9.48, 7.242], [-1.324, -6.321, 7.242], [-1.324, -3.162, 7.242], [-1.324, -0.002, 7.242], [-3.548, -17.376, 7.863], [-3.548, -14.217, 7.863], [-3.548, -11.058, 7.863], [-3.548, -7.899, 7.863], [-3.548, -4.739, 7.863], [-3.548, -1.58, 7.863], [-3.548, -20.535, 7.863], [-4.473, -18.955, 8.658], [-4.473, -15.796, 8.658], [-4.473, -12.637, 8.658], [-4.473, -9.478, 8.658], [-4.473, -6.319, 8.658], [-4.473, -3.16, 8.658], [-4.473, -0.0, 8.658], [-0.856, -17.375, 9.526], [-0.856, -14.216, 9.526], [-0.856, -11.057, 9.526], [-0.856, -7.898, 9.526], [-0.856, -4.739, 9.526], [-0.856, -1.58, 9.526], [-0.856, -20.534, 9.526], [-3.118, -18.959, 10.074], [-3.119, -15.804, 10.062], [-3.11, -12.632, 10.05], [-3.111, -9.478, 10.055], [-3.106, -6.314, 10.077], [-3.101, -3.158, 10.089], [-3.115, -0.003, 10.101], [-2.252, -17.379, 10.942], [-2.239, -14.214, 10.894], [-2.244, -11.064, 10.928], [-2.226, -7.9, 10.913], [-2.204, -4.73, 10.953], [-2.204, -1.584, 10.964], [-2.227, -20.521, 10.946], [-1.344, -18.934, 11.758], [-1.39, -15.807, 11.741], [-1.376, -12.624, 11.736], [-1.403, -9.497, 11.774], [-1.349, -6.317, 11.789], [-1.291, -3.162, 11.791], [-1.346, 0.002, 11.802], [-3.553, -17.352, 12.42], [-3.679, -14.214, 12.183], [-3.519, -11.087, 12.414], [-3.621, -7.968, 12.252], [-3.487, -4.76, 12.411], [-3.479, -1.589, 12.432], [-3.582, -20.463, 12.36], [-0.017, -18.89, 13.272], [0.009, -15.741, 13.173], [0.037, -12.682, 13.172], [-0.022, -9.535, 13.139], [0.102, -6.386, 13.184], [0.143, -3.187, 13.306], [0.126, 0.032, 13.232], [-0.953, -17.241, 14.133], [-1.055, -14.199, 13.861], [-0.89, -11.119, 14.098], [-0.976, -7.897, 14.009], [-0.763, -4.829, 14.167], [-0.732, -1.562, 14.169], [-0.919, -20.583, 14.087], [-3.106, -3.306, 15.636], [-7.054, -21.536, 15.049], [-5.239, -11.083, 16.1], [-7.1, -7.124, 14.918], [-3.237, -18.754, 15.56], [-7.456, -14.178, 14.884], [-5.391, -1.458, 16.285], [-4.576, -20.755, 17.255], [-7.45, -9.313, 16.728], [-5.454, -5.193, 16.279], [-5.439, -16.983, 16.23], [-5.313, -14.045, 16.916], [-7.286, -5.234, 19.576], [-5.049, -1.548, 19.576], [-7.286, -12.605, 19.576], [-5.049, -8.92, 19.576], [-7.286, -19.977, 19.576], [-5.049, -16.291, 19.576], [-5.049, -4.005, 21.087], [-7.286, -22.434, 21.087], [-5.049, -11.377, 21.087], [-7.286, -7.691, 21.087], [-5.049, -18.748, 21.087], [-7.286, -15.062, 21.087], [-7.286, -2.777, 23.358], [-5.049, -21.205, 23.358], [-7.286, -10.148, 23.358], [-5.049, -6.463, 23.358], [-7.286, -17.52, 23.358], [-5.049, -13.834, 23.358], [-7.286, -5.234, 24.868], [-5.049, -1.548, 24.868], [-7.286, -12.605, 24.868], [-5.049, -8.92, 24.868], [-7.286, -19.977, 24.868], [-5.049, -16.291, 24.868]]}, "structure_relaxed_by_DFT": {"cell_angstrom": [[-4.473, 0.0, 0.0], [0.0, -22.114, 0.0], [0.0, 0.0, 30.368]], "elements": ["O", "O", "O", "O", "O", "O", "O", "Ir", "Ir", "Ir", "Ir", "Ir", "Ir", "Ir", "O", "O", "O", "O", "O", "O", "O", "O", "O", "O", "O", "O", "O", "O", "Ir", "Ir", "Ir", "Ir", "Ir", "Ir", "Ir", "O", "O", "O", "O", "O", "O", "O", "O", "O", "O", "O", "O", "O", "O", "Ir", "Ir", "Ir", "Ir", "Ir", "Ir", "Ir", "O", "O", "O", "O", "O", "O", "O", "O", "O", "O", "O", "O", "O", "O", "Ir", "Ir", "Ir", "Ir", "Ir", "Ir", "Ir", "O", "O", "O", "O", "O", "O", "O", "Sb", "Sb", "Sb", "Sb", "Sb", "Sb", "Sb", "Sb", "Sb", "Sb", "Sb", "Sb", "Sb", "Sb", "Sb", "Sb", "Sb", "Sb", "Sb", "Sb", "Sb", "Sb", "Sb", "Sb", "Sb", "Sb", "Sb", "Sb", "Sb", "Sb", "Sb", "Sb", "Sb", "Sb", "Sb", "Sb"], "positions_angstrom": [[-2.95, -18.958, 5.5], [-2.95, -15.798, 5.5], [-2.95, -12.639, 5.5], [-2.95, -9.48, 5.5], [-2.95, -6.321, 5.5], [-2.95, -3.162, 5.5], [-2.95, -0.003, 5.5], [-2.269, -17.378, 6.424], [-2.269, -14.219, 6.424], [-2.269, -11.06, 6.424], [-2.269, -7.901, 6.424], [-2.269, -4.742, 6.424], [-2.269, -1.583, 6.424], [-2.269, -20.538, 6.424], [-1.324, -18.957, 7.242], [-1.324, -15.798, 7.242], [-1.324, -12.639, 7.242], [-1.324, -9.48, 7.242], [-1.324, -6.321, 7.242], [-1.324, -3.162, 7.242], [-1.324, -0.002, 7.242], [-3.548, -17.376, 7.863], [-3.548, -14.217, 7.863], [-3.548, -11.058, 7.863], [-3.548, -7.899, 7.863], [-3.548, -4.739, 7.863], [-3.548, -1.58, 7.863], [-3.548, -20.535, 7.863], [-4.473, -18.955, 8.658], [-4.473, -15.796, 8.658], [-4.473, -12.637, 8.658], [-4.473, -9.478, 8.658], [-4.473, -6.319, 8.658], [-4.473, -3.16, 8.658], [-4.473, -0.0, 8.658], [-0.856, -17.375, 9.526], [-0.856, -14.216, 9.526], [-0.856, -11.057, 9.526], [-0.856, -7.898, 9.526], [-0.856, -4.739, 9.526], [-0.856, -1.58, 9.526], [-0.856, -20.534, 9.526], [-3.102, -18.954, 10.064], [-3.098, -15.8, 10.052], [-3.092, -12.627, 10.048], [-3.098, -9.477, 10.064], [-3.093, -6.318, 10.074], [-3.088, -3.161, 10.076], [-3.096, -0.003, 10.079], [-2.246, -17.38, 10.924], [-2.227, -14.212, 10.878], [-2.235, -11.05, 10.923], [-2.218, -7.906, 10.918], [-2.207, -4.738, 10.93], [-2.204, -1.586, 10.931], [-2.223, -20.522, 10.918], [-1.335, -18.936, 11.712], [-1.372, -15.808, 11.715], [-1.372, -12.616, 11.724], [-1.338, -9.486, 11.734], [-1.348, -6.321, 11.769], [-1.313, -3.165, 11.764], [-1.348, -0.003, 11.764], [-3.517, -17.348, 12.408], [-3.652, -14.209, 12.157], [-3.5, -11.085, 12.39], [-3.548, -7.954, 12.302], [-3.504, -4.753, 12.343], [-3.477, -1.585, 12.366], [-3.574, -20.455, 12.307], [-0.0, -18.901, 13.237], [0.016, -15.747, 13.13], [0.04, -12.669, 13.143], [0.066, -9.509, 13.212], [0.142, -6.362, 13.184], [0.139, -3.187, 13.244], [0.142, 0.03, 13.169], [-0.974, -17.269, 14.023], [-1.086, -14.201, 13.8], [-0.868, -11.128, 14.1], [-0.837, -7.887, 14.02], [-0.722, -4.807, 14.159], [-0.772, -1.549, 14.088], [-0.992, -20.583, 13.902], [-2.958, -3.375, 15.424], [-7.014, -21.508, 14.936], [-5.48, -11.039, 16.15], [-7.071, -6.633, 15.104], [-3.397, -18.86, 15.626], [-7.421, -14.174, 14.804], [-5.145, -1.661, 16.196], [-4.934, -21.017, 17.147], [-7.71, -9.363, 15.521], [-4.803, -5.399, 16.573], [-5.617, -17.001, 16.073], [-5.354, -14.137, 16.911], [-7.423, -5.78, 19.309], [-5.186, -2.095, 19.309], [-7.423, -13.152, 19.309], [-5.186, -9.466, 19.309], [-7.423, -20.523, 19.309], [-5.186, -16.837, 19.309], [-5.186, -4.552, 20.819], [-7.423, -22.98, 20.819], [-5.186, -11.923, 20.819], [-7.423, -8.237, 20.819], [-5.186, -19.294, 20.819], [-7.423, -15.609, 20.819], [-7.423, -3.323, 23.09], [-5.186, -21.751, 23.09], [-7.423, -10.694, 23.09], [-5.186, -7.009, 23.09], [-7.423, -18.066, 23.09], [-5.186, -14.38, 23.09], [-7.423, -5.78, 24.601], [-5.186, -2.095, 24.601], [-7.423, -13.152, 24.601], [-5.186, -9.466, 24.601], [-7.423, -20.523, 24.601], [-5.186, -16.837, 24.601]]}, "work_of_adhesion_is_capped": "The calculated work to part is larger than the metal's own work of cohesion, so the work of adhesion is the latter. The work to part is the interface's, and a margin of under about 0.1 J/m² doesn't settle which would break first.", "notes_on_the_results": {"warnings": ["The first layer's atoms have moved sideways against one another by 1.0 Å in rms, so that layer has turned or rearranged under the rest of the film, and the results are for that structure. In PET-MAD this placing takes 0.88 J/m² to part, against a median of 0.62 for all 16.", "Relaxed from where they part, the two sides would give 1.67 J/m². The work to part is less, since a side lies lower when it's relaxed as it was first made.", "By PET-MAD's energies of known phases, these two would react, by 0.48 eV an atom. This is their contact before any new phase has grown."]}, "run_times": ["search of a film's placings with PET-MAD (120 atoms): 127 s on 16 vCPUs (AMD EPYC).", "r²SCAN+rVV10 relaxation of a slab, 6 runs (36 to 120 atoms): 26 to 1,739 s each on 16 vCPUs (AMD EPYC, Intel Xeon)."]}